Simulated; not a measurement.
{"formula": "Nd3Ga3Ge2O10S3", "space_group": "P-62c", "property": "relaxed structure and ground state", "method": {"name": "revPBE+D3", "program": "our DFT code", "in_general": "The crystal is relaxed with density functional theory in our DFT code, a plane-wave PAW code, using revPBE+D3, with spin. That is revPBE, a GGA functional, with the D3(BJ) correction for dispersion forces. DFT starts from a learned potential's guess (PET-MAD or PET-OMat) where that lies near the starting structure, and from the starting structure too where the guess goes far. A few collinear magnetic orders are tried wherever a moment survives, and the relaxation keeps the starting symmetry unless such an order lowers it. All this is at 0 K, for perfectly ordered crystals, without zero-point energy, spin–orbit coupling or a Hubbard U.", "caveats": ["Holding 4f in the core can leave false steps in formation energy against La and Lu, which keep it in the valence. We haven't measured them in revPBE+D3. A frozen 4f shell overstates the lanthanides' contraction. In our r²SCAN tests against measured cells, insulators' volumes were typically 2% too large with Pr or Nd and 1 to 2% too small with Dy to Tm, against 0.5% too large with Y, La or Lu.", "The starting structure is from Yan et al., Dalton Transactions, 2025, doi:10.1039/d5dt01100k, with one misprinted coordinate corrected.", "Our PAW files hold the 4f electrons of Nd in the core, as those of a trivalent ion, so its 4f moments and levels are left out unless a method treats that shell by name."]}, "notes": ["Nd is calculated as trivalent, with its 4f electrons held in the core, so their moment and levels are left out. Its PAW file is pslibrary's, regenerated by Quantum ESPRESSO 7.5's atomic code with an added f projector that was set by agreement with VASP.", "Holding 4f in the core can leave false steps in formation energy against La and Lu, which keep it in the valence. We haven't measured them in revPBE+D3. A frozen 4f shell overstates the lanthanides' contraction. In our r²SCAN tests against measured cells, insulators' volumes were typically 2% too large with Pr or Nd and 1 to 2% too small with Dy to Tm, against 0.5% too large with Y, La or Lu."], "values": {"volume_Å3_per_atom": 15.39, "density_g_per_cm3": 5.36, "formation_energy_eV_per_atom": -2.115, "band_gap_eV": 3.2, "magnetic_order_without_4f_moments": "none"}, "structure": {"cell": {"a": 10.082, "c": 7.344}, "sites": [["Nd", "6h", 0.034, 0.3871, 0.25], ["Ga", "6g", 0.8078, 0, 0], ["Ge", "4f", "1/3", "2/3", 0.0025], ["O", "2c", "1/3", "2/3", 0.25], ["O", "6g", 0.1792, 0, 0], ["O", "12i", 0.1582, 0.5015, 0.5399], ["S", "6h", 0.0217, 0.6888, 0.25]], "relaxed_in": "revPBE+D3", "starting_structure": "a measured one, from a paper's table", "before_relaxation": {"space_group": "P-62c", "cell": {"a": 10.068, "c": 7.38}, "sites": [["Nd", "6h", 0.0252, 0.3821, 0.25], ["Ga", "6g", 0.8088, 0, 0], ["Ge", "4f", "1/3", "2/3", 0.0101], ["O", "2c", "1/3", "2/3", 0.25], ["O", "6g", 0.1778, 0, 0], ["O", "12i", 0.1594, 0.5029, 0.5357], ["S", "6h", 0.0183, 0.6896, 0.25]]}}, "notes_on_the_results": {"notes": ["Relaxed Nd₃Ga₃Ge₂O₁₀S₃: space group P-62c, 42 atoms in the primitive cell, 15.39 Å³ per atom, 5.36 g/cm³", "Neighbours: Nd has 7 O at 2.34 to 2.92 Å and 2 S at 3.10 and 3.11 Å [1 more S at 3.93 Å]. Ga has 2 O at 1.88 Å (113° apart) and 2 S at 2.26 Å [GaO₂S₂ tetrahedron, angles 104 to 113°]. Ge has 4 O (3 at 1.75 and 1 at 1.82 Å) [GeO₄, with angles of 100 and 117°]. O1 has 2 Ge at 1.82 Å (180° apart) and 3 Nd at 2.92 Å. O2 has 2 Ga at 1.88 Å (127° apart) and 2 Nd at 2.68 Å. O3 has 1 Ge at 1.75 Å and 2 Nd at 2.34 and 2.45 Å. S has 2 Ga at 2.26 Å (108° apart) and 2 Nd at 3.10 and 3.11 Å. The shortest Ga–Ga distance is 3.36 Å, Nd–Ge 3.44 Å, Nd–Ga 3.59 Å, Ge–Ge 3.64 Å and Nd–Nd 3.72 Å.", "Formation energy: −2.115 eV per atom, from double hcp Nd (space group P6_3/mmc), α-Ga (space group Cmce), Ge (space group Fd-3m), O₂ molecules and orthorhombic S₈ (space group Fddd).", "Magnetism: no moments survive from a start with parallel spins. Nd's 4f moment is left out, since its 4f electrons are held in the core.", "Band gap (revPBE+D3): 3.20 eV. Whether it is direct is left open, since the calculated cell is nearly 2 copies of a smaller one, whose bands it folds together."]}, "run_times": {"this_calculation": ["The learned potential PET-OMat, first guess at the structure, which DFT may not use (42 atoms): 10 s on 4 vCPUs (Intel Xeon).", "Our DFT code, revPBE+D3 single point, 2 runs (42 atoms): 50 s (80 k-points) and 3.8 min (36 k-points, spin-polarised) on 4 vCPUs (AMD EPYC).", "Our DFT code, revPBE+D3 relaxation (42 atoms, 36 k-points, 8 steps): 70 s on 16 vCPUs (AMD EPYC).", "Our DFT code, revPBE+D3 single point with band energies, 2 runs (42 atoms, 3×3×3 k-mesh): 33 s (bands at 24 k-points) and 45 s (bands at 12 k-points) on 16 vCPUs.", "s-dftd3, D3 dispersion energies at several volumes (42 atoms): 1 s on 4 vCPUs (Intel Xeon).", "Together these used 59 vCPU-minutes."]}}